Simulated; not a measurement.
{"formula": "GeS2", "space_group": "I4_1/acd", "property": "surface energy and band edges", "of": {"face": "(1 1 0)", "termination": "half a plane of S, with GeS at 0.27 Å beneath it as cut"}, "method": {"name": "r²SCAN+rVV10 on a slab, with HSE06 for the band edges that are marked so", "program": "dft", "known_error": "In our tests on ten faces, ionisation energies were on average 0.4 eV off in HSE06 and 0.8 in r²SCAN, and up to 1.1 and 1.7 too low (MgO), and seven faces' affinities 0.3 and 0.4 eV off on average, and up to 0.9 and 1.2; the surface energy is untested."}, "notes": ["The band edges are the crystal's own, and leave out the face's states in the gap.", "The cut leaves half of one plane on each side, and a face that ends in a whole plane can have very different values.", "The cut breaks 5.4 Ge–S (2.23 Å) bonds per nm², for the two new faces together.", "The slab is bare and stoichiometric. A learned potential (PET-OMat) chose its cut and starting positions, from which r²SCAN+rVV10 relaxed it, with its middle held. A reconstruction may have been missed.", "The remaining notes are on the crystal's structure and ground state.", "The gap in r²SCAN+rVV10 is typically 20 to 30% too narrow, by our tests."], "caution": "Some of these results are doubtful; see the notes after them.", "values": {"surface_energy_J_per_m2": 0.67, "ionisation_energy_eV": 6.72, "electron_affinity_eV": 4.17, "ionisation_energy_hse06_eV": 7.22, "electron_affinity_hse06_eV": 3.87, "gap_at_face_eV": 1.25, "filled_surface_states_above_valence_top_eV": 0.71, "empty_surface_states_below_conduction_bottom_eV": 0.58, "tensile_surface_stress_averaged_over_directions_N_per_m": 0.1, "outer_atoms_move_out_from_slab_middle_A": {"S": {"least": -0.22, "greatest": 0.19}}}, "structure": {"origin_choice": 2, "cell": {"a": 11.046, "c": 18.837}, "sites": [["Ge", "32g", 0.0943, 0.1247, 0.3109], ["S", "16d", 0, 0.25, 0.0137], ["S", "16e", 0.2125, 0, 0.25], ["S", "32g", 0.0307, 0.0136, 0.8759]], "relaxed_in": "r²SCAN+rVV10", "starting_structure": "a calculated one from the Materials Project", "slab": {"atoms": 144, "thickness_A": 23.4, "surface_cell": {"a": 12.24, "b": 12.24, "gamma": 100.7}}}, "ground_state": {"method": "r²SCAN+rVV10", "program": "dft", "energy_above_hull_meV_per_atom": 0, "magnetic_order": "none"}, "notes_on_the_results": {"notes": ["Relaxing forms new S–S bonds of 2.03 Å.", "It moves S atoms by up to 1.1 Å, so the values are of a face that has rearranged, and may no longer end as it was cut.", "The face's states suggest that broken Ge–S bonds are left dangling, and a face that rebonds can have a far lower energy and other band edges.", "Another cut of this face gives 0.7 J/m²."]}, "run_times": {"this_property": ["The learned potential PET-OMat, first guess at the structure, which DFT may not use (48 atoms): 14 s on 4 vCPUs (AMD EPYC).", "The learned potential PET-OMat, screening and relaxations of candidate slabs, 5 runs: from 96 s (at most 128 atoms, 1 face) to 14 min (at most 200 atoms, 7 faces) on 16 vCPUs (AMD EPYC), summing to 27 min.", "r²SCAN+rVV10 relaxation in a fixed cell, 12 runs (cell with vacuum): from 67 s (96 atoms, 4 k-points, 7 steps) to 5.9 min (144 atoms, 9 k-points, 7 steps) on 16 vCPUs (AMD EPYC), summing to 33 min.", "r²SCAN+rVV10 single point, 27 runs: from 9 s (48 atoms, 16 k-points) to 5.9 min (144 atoms, 20 k-points, cell with vacuum) on 16 vCPUs, summing to 46 min.", "r²SCAN+rVV10 single point with band energies, 6 runs: from 9 s (48 atoms, 2×2×2 k-mesh, bands at 1 k-point) to 7.8 min (144 atoms, 20 k-points, bands at 14 k-points, cell with vacuum) on 16 vCPUs (AMD EPYC), summing to 26 min.", "HSE06 single point with band energies (48 atoms, 9 k-points, bands at 2 k-points): 38 s on 32 vCPUs (AMD EPYC).", "HSE06 single point, 5 runs (96 atoms, cell with vacuum): from 95 s (1 k-point) to 16 min (4 k-points) on 16 vCPUs (AMD EPYC), summing to 40 min.", "Together these used 46 vCPU-hours.", "These runs were for 7 cuts of its faces together."]}}